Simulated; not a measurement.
{"film": "amorphous In–Ga–Zn oxide (In:Ga:Zn = 2:1:1)", "defect": "an oxygen vacancy", "method": "Plane-wave PAW DFT in VASP 6.6.1, with the potentials In_d, Ga_d_GW, Zn, O and H, at 450 eV, in a periodic amorphous cell of about 72 metal atoms, made self-consistent at the one k-point (¼, ¼, ¼). Each run begins with a rough one in PBEsol, which in a charged cell gives a BRMIX warning, as it starts from neutral atoms. Every run is a single point at a structure that r²SCAN relaxed in our DFT code, in a cell that a learned potential had quenched. A defect's structure is a minimum from a search about one site. It needn't be the lowest there, nor its charge the stable one. The cell has one defect for about 100 O, and a uniform background cancels any charge. Its O are matched to the perfect film's by the least movement, which also names any vacant site, and a distance from the defect is from the nearest of that site and its H. The O K edge is the absorption of X-rays by one O's 1s electron, in the dipole approximation, as the mean of three polarisations. The cell is made self-consistent, without spin, with a whole 1s electron or half of one taken from that O and from the cell, in the meta-GGA r²SCAN or LAK. With that density held, the empty levels are found at four special k-points. A line's energy is its level, plus the cost in total energy of the whole hole in the same functional, plus one constant for each method, which puts crystalline ZnO's highest peak at 537.6 eV, the median of seven published spectra, which span 1.1 eV. Lines are Gaussians, 1 eV wide at half height, and there are no vibrations or excitations of a second electron. Everything is for 528 to 548 eV. The edge is where the cross-section first reaches 0.25 Mb, the mean energy is weighted by it, and a peak is a maximum that stands out by 3% of the highest. An initial-state shift is the depth of r²SCAN's 1s level with no hole, less the mean in the perfect cell. For that, the levels of the half of the atoms that lie furthest from the defect are aligned with the perfect cell's. The O is the hydroxyl's, or at a vacancy the one within 4 Å whose level the vacancy changes most, up or down. It's compared with the O at the same site of the perfect film. A film's spectrum would be the mean over all its O. The initial-state shifts aren't corrected for the charged defect's periodic images or background. In, Ga and Zn count as bonded to O within 2.65, 2.35 and 2.5 Å, and to H within 2.45, 2.2 and 2.25, and H to O within 1.3.", "film's_making": "The film is modelled by 8 cubic, periodic and stoichiometric cells of 171 atoms, with no surface and no hydrogen of their own. A learned potential cooled each from a melt, at 10 K/ps from 1,900 to 700 K, at no pressure. r²SCAN relaxed the cells to zero pressure, though a cube keeps a shear stress of about 1 GPa, and aged them: it put a vacancy (neutral, and +2) or a proton at each O, or a hydride beside each metal atom, relaxed, undid that and relaxed again, and kept any form that was over 0.04 eV lower with no O–O or metal–metal bond. A wider search can still find lower ones. A sputtered or ALD film isn't made so, and its structure may differ.", "known_errors": "At three sites in r²SCAN with a whole hole, a 3×3×3 mesh in place of the four k-points changed the cross-section by 1% on average, and moved the edge and peaks by at most 0.1 eV, though a faint peak can come or go. No larger cell was tried, and no second code has repeated a spectrum.", "lab_check": "Six measured peaks of crystalline β-Ga₂O₃, In₂O₃ and Mg(OH)₂ were compared with our nearest ones. On the scale that we had fixed beforehand, from the highest peaks of ZnO and MgO, r²SCAN's with a whole hole were 1.0 eV off on average, or 30% of the peaks' spacing, which misses our bar of 15%. That matched different peaks of MgO, so after seeing the spectra we set the scale here on ZnO alone. On it the miss is 0.5 eV (15%) with a whole hole in either functional, which is no fresh test. Half a hole does as well on the oxides, but gives no separate first peak in the hydroxide. The heights weren't checked, and we found no measured spectrum of a film like these or of a defect.", "series": "O K edges: oxygen vacancies in amorphous In–Ga–Zn oxide (In:Ga:Zn = 2:1:1)", "cell": {"name": "cell 3, site 80", "atoms_with_no_defect": "In36 Ga18 Zn18 O99", "side_Å": 13.0, "film's_density_g/cm³": 6.1}, "charge": "+2", "metals_about_the_vacant_site_in_the_perfect_film": "In2Ga", "atoms_within_4_Å_of_the_defect_or_described_below,_by_their_numbers_in_this_cell,_xyz_in_Å": "the vacant site: 0.00 0.00 0.00; O 99: 0.35 1.90 1.08; In 24: 0.41 0.12 2.21; O 113: 1.46 -1.38 1.12; Ga 52: 1.98 -1.24 -0.57; O 133: 0.66 -1.41 -1.86; In 35: -1.52 -1.23 -1.47; In 6: 1.34 2.21 -0.79; O 90: 2.59 0.44 -1.17; O 94: 0.24 1.44 -2.50; O 123: -1.24 -2.63 0.13; O 77: -2.42 0.61 -2.00; O 105: -0.65 -1.62 2.73; Ga 48: -1.44 2.14 -2.31; O 103: -1.10 3.32 -0.90; O 166: -3.24 1.44 1.12; In 22: 0.70 -3.11 2.00; O 157: -0.96 1.27 3.41; In 28: 2.03 -0.37 -3.19; O 110: 2.97 2.43 0.60", "about_this_form": ["A wider search in r²SCAN has since found a lower form at this site and charge.", "The film doesn't go back once this defect is undone, so its changes include a lasting rearrangement."], "O": "atom 94", "is": "the most changed O within 4 Å", "neighbours_(and_how_many_O_each_metal_has)": "Ga at 1.83 Å (4 O), Zn at 1.92 Å (4 O), In at 2.17 Å (5 O), In at 2.63 Å (6 O)", "from_the_defect_Å": 2.9, "in_the_perfect_film": "Ga at 1.80 Å (4 O), Zn at 1.88 Å (4 O), In at 2.17 Å (6 O)", "moved_from_there_Å": 0.09, "initial-state_shift_in_r²SCAN_eV": 0.36, "of_which_the_change_from_the_perfect_film_eV": 0.57, "absorption_in_the_perfect_film": {"cross-section_in_Mb_at_every_0.5_eV_from_528_eV": {"r²SCAN, whole hole": "0.00 0.00 0.00 0.00 0.00 0.02 0.07 0.15 0.30 0.51 0.76 0.81 0.68 0.61 0.70 0.87 0.85 0.75 0.80 0.85 0.77 0.73 0.70 0.60 0.54 0.51 0.51 0.53 0.50 0.47 0.47 0.47 0.44 0.42 0.41 0.42 0.39 0.35 0.33 0.33 0.36", "r²SCAN, half a hole": "0.00 0.00 0.00 0.00 0.02 0.05 0.10 0.19 0.30 0.44 0.57 0.70 0.74 0.74 0.80 0.86 0.82 0.83 0.91 0.93 0.91 0.92 0.86 0.77 0.71 0.68 0.69 0.65 0.59 0.59 0.61 0.58 0.54 0.51 0.52 0.49 0.44 0.41 0.40 0.43 0.41", "LAK, whole hole": "0.00 0.00 0.00 0.00 0.01 0.03 0.08 0.18 0.33 0.54 0.75 0.75 0.64 0.62 0.70 0.84 0.81 0.72 0.76 0.79 0.73 0.70 0.67 0.57 0.53 0.51 0.51 0.52 0.49 0.46 0.46 0.45 0.42 0.41 0.40 0.40 0.37 0.35 0.33 0.33 0.35"}, "peaks_in_eV_(and_Mb)": {"r²SCAN, whole hole": "533.3 (0.83), 535.7 (0.89), 537.4 (0.85)", "r²SCAN, half a hole": "535.5 (0.86), 537.3 (0.94), 542.9 (0.61)", "LAK, whole hole": "533.2 (0.78), 535.7 (0.86), 537.4 (0.80)"}, "edge_eV": {"r²SCAN, whole hole": 531.84, "r²SCAN, half a hole": 531.8, "LAK, whole hole": 531.76}, "mean_energy_eV": {"r²SCAN, whole hole": 538.82, "r²SCAN, half a hole": 539.15, "LAK, whole hole": 538.79}}, "absorption_with_the_defect": {"cross-section_in_Mb_at_every_0.5_eV_from_528_eV": {"r²SCAN, whole hole": "0.00 0.00 0.00 0.00 0.00 0.01 0.03 0.10 0.25 0.48 0.75 0.96 0.92 0.82 0.81 0.90 0.94 0.86 0.71 0.67 0.70 0.65 0.57 0.52 0.51 0.50 0.48 0.48 0.49 0.50 0.48 0.48 0.46 0.42 0.35 0.29 0.28 0.29 0.30 0.30 0.31", "r²SCAN, half a hole": "0.00 0.00 0.00 0.00 0.01 0.03 0.07 0.16 0.27 0.41 0.59 0.76 0.87 0.95 0.99 1.02 1.07 0.99 0.84 0.84 0.87 0.82 0.72 0.67 0.64 0.63 0.64 0.63 0.62 0.59 0.60 0.60 0.57 0.50 0.40 0.36 0.35 0.35 0.35 0.34 0.34", "LAK, whole hole": "0.00 0.00 0.00 0.00 0.00 0.01 0.04 0.12 0.29 0.51 0.74 0.90 0.86 0.83 0.83 0.87 0.90 0.82 0.68 0.65 0.67 0.62 0.54 0.48 0.48 0.49 0.47 0.47 0.50 0.50 0.47 0.46 0.44 0.40 0.33 0.28 0.27 0.29 0.30 0.30 0.30"}, "peaks_in_eV_(and_Mb)": {"r²SCAN, whole hole": "533.6 (0.98), 535.9 (0.95), 537.9 (0.70)", "r²SCAN, half a hole": "536.0 (1.07), 537.9 (0.87)", "LAK, whole hole": "533.6 (0.90), 535.9 (0.91), 542.3 (0.51)"}, "edge_eV": {"r²SCAN, whole hole": 532.0, "r²SCAN, half a hole": 531.9, "LAK, whole hole": 531.9}, "mean_energy_eV": {"r²SCAN, whole hole": 538.53, "r²SCAN, half a hole": 538.82, "LAK, whole hole": 538.49}}, "change_from_the_perfect_film_eV": {"edge": {"r²SCAN, whole hole": 0.15, "r²SCAN, half a hole": 0.1, "LAK, whole hole": 0.14}, "mean energy": {"r²SCAN, whole hole": -0.29, "r²SCAN, half a hole": -0.33, "LAK, whole hole": -0.3}}, "run_times": ["r²SCAN ground state, with core levels and field gradients, in VASP, 2 runs (170 to 171 atoms): 603 to 623 s each on 16 vCPUs (AMD EPYC, Intel Xeon).", "r²SCAN single point with a core hole, and its absorption at that density, in VASP, 2 runs (170 to 171 atoms): 1,870 to 1,987 s each on 16 vCPUs (AMD EPYC, Intel Xeon).", "r²SCAN single point with half a core hole, and its absorption at that density, in VASP, 2 runs (170 to 171 atoms): 2,398 to 2,767 s each on 16 vCPUs (AMD EPYC, Intel Xeon).", "LAK single point with a core hole, and its absorption at that density, in VASP, 2 runs (170 to 171 atoms): 1,626 to 2,405 s each on 16 vCPUs (AMD EPYC, Intel Xeon).", "LAK ground state, with core levels and field gradients, in VASP, 2 runs (170 to 171 atoms): 622 to 1,722 s each on 16 vCPUs (AMD EPYC, Intel Xeon)."]}